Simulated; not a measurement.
{"formula": "AuHf4S8", "space_group": "F-43m", "property": "electric field gradients and quadrupole couplings", "method": {"name": "r²SCAN", "program": "dft", "known_error": "In our tests on 74 crystals, 83 quadrupole couplings of various elements lay typically 10% from the measured ones, and within 25% four times in five, though small ones can be far off."}, "notes": ["The gradients are for atoms at rest. Vzz is the tensor's principal value of largest size. A coupling is the size of eQVzz/h, for the isotope's tabulated quadrupole moment Q (Stone, IAEA, INDC(NDS)-0833, 2021). A site's number counts its element's sites in the structure's order.", "Spin–orbit coupling is left out, which can move the gradients at and beside Au and Hf. In our tests it moved some heavy elements' by next to nothing, and Bi's in Bi₂Se₃ by over half."], "caution": "Some of these results are doubtful; see the notes after them.", "values": {"sites": {"Au": {"Vzz_1e21_V_per_m2": 0.0}, "Hf": {"Vzz_1e21_V_per_m2": null}, "S1": {"Vzz_1e21_V_per_m2": 4.0, "asymmetry": 0.0, "Vzz_axis": "along ⟨111⟩ (towards a neighbouring Au)", "isotope": "33S", "quadrupole_coupling_size_MHz": 6.71, "highest_NQR_line_MHz": 3.36}, "S2": {"Vzz_1e21_V_per_m2": -1.13, "asymmetry": 0.0, "Vzz_axis": "along ⟨111⟩", "isotope": "33S", "quadrupole_coupling_size_MHz": 1.9, "highest_NQR_line_MHz": 0.948}}}, "structure": {"cell": {"a": 10.5}, "sites": [["Au", "4a", 0, 0, 0], ["Hf", "16e", 0.3781, 0.3781, 0.3781], ["S", "16e", 0.1338, 0.1338, 0.1338], ["S", "16e", 0.6202, 0.6202, 0.6202]], "relaxed_in": "r²SCAN", "starting_structure": "a guess, made by putting other elements into a structure that a learned potential had relaxed, and scaling its cell"}, "ground_state": {"method": "r²SCAN", "program": "dft", "energy_above_hull_meV_per_atom": 98, "magnetic_order": "none"}, "notes_on_the_results": {"notes": ["In 10²¹ V/m², Vzz comes out as −0.24 (asymmetry 0.00) at Hf. That isn't given as a value, since it changes much with the k-points.", "By Löwdin's projections, S1's p orbital along the axis of Vzz holds 1.55 electrons, and the two across it 1.58 each on average; S2's p orbital along the axis of Vzz holds 1.57 electrons, and the two across it 1.53 each on average. These counts move charge from anions to cations, so they compare only between sites with like neighbours, and to about 0.03 electron. In our tests an imbalance of under 0.2 electron followed the gradient poorly.", "The remaining notes are on the crystal's structure and ground state.", "The ground state's Fermi level lies about 0.7 eV above a gap of about 0.7 eV, with 1 electron between them for every 13 atoms."]}, "run_times": {"this_property": ["r²SCAN single point with electric field gradients, 2 runs (13 atoms): 28 s (7×7×7 k-mesh) and 61 s (9×9×9 k-mesh) on 4 vCPUs (Intel Xeon).", "r²SCAN single point (13 atoms, 7×7×7 k-mesh): 52 s on 4 vCPUs (Intel Xeon).", "Together these used 9.4 vCPU-minutes."]}}